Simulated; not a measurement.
{"step": "C6H6* + O* → cyclo[CCHCHCHCHCH]* + OH*", "abbreviations": {"C6H6": "benzene, C6H6"}, "face": "Ir(211)", "about": "Part of a network of reactions for the thermal atomic layer deposition of Ir on itself. The slab was cut from the crystal at rev-vdW-DF2's lattice (a = 3.859 Å), and is 8.5 Å thick, with its lowest 50% of atoms held. It has (111) terraces three atoms wide, between (100) steps. In rev-vdW-DF2's tests of this slab with Cl, CO and an adatom, a finer k-mesh than the energies' moved an energy of adsorption by up to 0.008 eV (0.4%), a wider cell (where the site was the same) by 0.009 eV (0.5%), and more held layers by 0.02 eV (1.2%), where the percentages are of those energies' mean size.", "method": "Plane-wave PAW DFT in our DFT code. rev-vdW-DF2 made the structures and vibrations, from starts that learned potentials proposed, and r²SCAN+rVV10, optB88-vdW and RPBE are single points on those structures. optB88-vdW is close kin to rev-vdW-DF2, so their agreement shows little, and RPBE has no dispersion, so it binds large fragments too weakly. A star marks what is adsorbed. Each fragment is alone in its cell on a clean face, where a film that grows is crowded and rough. Energies are electronic, with no zero-point energy unless they say so. The slab is Ir72, with its lowest 36 atoms held, in a cell of 1.09 nm² by 25 Å, with a dipole correction. Its k-mesh is 2×2 shifted for structures and 3×3 shifted for energies, which are extrapolated from a Gaussian smearing of 0.2 eV. Each energy had a search for lower electronic states. rev-vdW-DF2's also tested for a magnet, and the other methods have spin only where it found one. Wavenumbers are with the slab held still, so by the reduced mass the stretch of a bond to one of its atoms is too low, by up to about half where that atom is much the lighter. Reactants and products are each at their lowest found, and apart, from runs that aren't among those timed here. Atoms count as bonded within 1.22 times the sum of their covalent radii plus 0.1 Å, and hollows of different stacking aren't told apart.", "search": "The learned potential PET-MAD began 18 scans and 40 guesses with the bonds half made, and refined the lowest, which it also tried at 24 other places. Another learned potential climbed from 32 copies of the lowest tops. DFT tried 3 of the lowest paths, and a lower one may exist. Moves between sites and conformers are taken to be faster than the step. One calculator jumped between all these structures, which is the likely cause of any warning on its trajectory's energy.", "known_errors": ["Against 15 barriers of small molecules on Ru, Rh, Ir and NiAl, derived from measurements (three are those of functionals that match molecular beams, one of them RPBE), the mean absolute error was 0.41 eV (46% of the mean size) in rev-vdW-DF2, 0.50 (55%) in r²SCAN+rVV10, 0.35 (39%) in optB88-vdW and 0.16 (18%) in RPBE. On average rev-vdW-DF2 put the 7 from the gas 0.56 eV (77%) too low, the 5 splittings on the surface 0.29 eV (31%) too low and the 3 recombinations 0.28 eV (22%) too high. In rev-vdW-DF2, 29 differences between them of over 0.2 eV (0.87 on average) were 58% off, and 86% had the right sign. So rev-vdW-DF2 missed our pass mark (0.2 eV and 25%, with differences under 50% off and 85% right in sign). RPBE met it. Trends between faces are barely tested. No measured case had a halogen, a precursor or a large ligand, or was on Mo or a silicide.", "A random 162 steps were searched again on PET-MAD alone, about three times as hard and from another seed. In rev-vdW-DF2 its top was over 0.1 eV lower (about 14% of a typical barrier) in 24, and that much higher in 11. Only 10 of the lower ones were converged saddles that lead to the products, and those were at most 0.5 eV lower.", "As a test of the program alone, VASP made r²SCAN+rVV10 single points on the same structures for 1099 steps of smaller fragments without spin. Its barriers differed from our DFT code's by a mean 0.004 eV (0.6% of their mean size), and by at most 0.03."], "outcome": "The top is a saddle that was converged on DFT's forces, with a negative curvature along its mode. DFT relaxations from its two sides gave the structures before and after it. Those could stop at 0.05 eV/Å, so either may be a shelf and no true minimum.", "top_above_the_reactants_eV": {"rev-vdW-DF2": 1.74, "r²SCAN+rVV10": 1.8, "optB88-vdW": 1.86, "RPBE": 2.15, "range": "0.41 eV, 22% of their mean size (0.12 eV without RPBE)"}, "reaction_energy_eV": {"rev-vdW-DF2": 0.4, "r²SCAN+rVV10": 0.24, "optB88-vdW": 0.54, "RPBE": 0.76, "range": "0.52 eV, 107% of their mean size (0.30 eV without RPBE)", "signs": "agree"}, "rates": {"about": "By transition-state theory, at kT/h over the highest in free energy of the top and the two sides, with no tunnelling, diffusion or count of equivalent paths. Where two fragments meet, a constant is per site, and is to be multiplied by both coverages. The adsorbate's atoms vibrate harmonically on a rigid slab, with imaginary modes and those under 50 cm⁻¹ raised to that, which understates the entropy of what is loosely bound.", "°C": [200, 300, 400], "forward": {"rev-vdW-DF2_zero_point_change_to_the_top_eV": -0.21, "rev-vdW-DF2_prefactor_over_the_top_at_300_°C_per_s": "7.8e+12", "log10_rate_constant_per_s": {"rev-vdW-DF2": [-3.4, -0.5, 1.5], "r²SCAN+rVV10": [-4.2, -1.1, 1.0], "optB88-vdW": [-4.7, -1.6, 0.7], "RPBE": [-7.9, -4.2, -1.6], "range": [4.5, 3.7, 3.1], "range_without_RPBE": [1.3, 1.1, 0.8]}}, "backward": {"rev-vdW-DF2_zero_point_change_to_the_top_eV": -0.16, "rev-vdW-DF2_prefactor_over_the_top_at_300_°C_per_s": "4.8e+12", "log10_rate_constant_per_s": {"rev-vdW-DF2": [0.2, 2.4, 3.9], "r²SCAN+rVV10": [-2.3, 0.3, 2.2], "optB88-vdW": [0.4, 2.6, 4.1], "RPBE": [-0.5, 1.9, 3.5], "range": [2.7, 2.3, 1.9], "range_without_RPBE": [2.7, 2.3, 1.9]}}}, "in_rev-vdW-DF2": {"apart": {"C6H6*": "C to 1 Ir (×6)", "O*": "O to 2 Ir", "cyclo[CCHCHCHCHCH]*": "C to 1 Ir (×5); C to 2 Ir", "OH*": "O to 2 Ir"}, "along_the_path": {"before": {"eV_against_the_top_on_the_structures_mesh": -1.37, "parting_C11–H12_Å": 1.11, "forming_H12–O13_Å": 2.87, "bonded": "C to 1 Ir (×5); C to 2 Ir; O to 2 Ir"}, "top": {"eV_against_the_top_on_the_structures_mesh": 0.0, "parting_C11–H12_Å": 1.48, "forming_H12–O13_Å": 1.3, "bonded": "C to 1 Ir (×5); C to 2 Ir; O to 2 Ir"}, "after": {"eV_against_the_top_on_the_structures_mesh": -1.22, "parting_C11–H12_Å": 3.36, "forming_H12–O13_Å": 0.98, "bonded": "C to 1 Ir (×5); C to 2 Ir; O to 2 Ir"}}, "at_the_top": {"bonds_to_the_slab_Å": {"C1–Ir(s)": [2.39], "C3–Ir(s)": [2.12], "C5–Ir(s)": [2.46, 2.46], "C7–Ir(s)": [2.12], "C9–Ir(s)": [2.38], "C11–Ir(s)": [2.1], "O13–Ir(s)": [2.05, 2.05]}, "own_bonds_Å": {"C1–C3": 1.48, "C3–C5": 1.45, "C5–C7": 1.45, "C7–C9": 1.48, "C1–C11": 1.46, "C9–C11": 1.46}, "bader_charge_e": -0.83, "bader_charges_e": {"C1": -0.07, "C3": -0.09, "C5": -0.1, "C7": -0.09, "C9": -0.07, "C11": -0.23, "O13": -0.86}, "work_function_eV": {"clean": 5.53, "with_it": 4.79}, "d_band_centre_of_the_bonded_atoms_when_clean_eV": -2.05, "largest_move_of_a_slab_atom_Å": 0.12, "wavenumbers_cm-1": "1776i 93 175 210 245 258 289 301 353 473 507 508 555 578 626 798 807 819 871 873 895 907 953 972 1086 1108 1151 1169 1252 1287 1321 1334 1348 1386 2954 2957 3024 3025 3091", "structure_Å": "C1 0.00 0.00 1.12; H2 -0.35 1.03 1.31; C3 -0.88 -1.03 1.70; H4 -1.66 -0.68 2.37; C5 -0.32 -2.35 1.96; H6 -0.85 -2.99 2.67; C7 1.08 -2.63 1.70; H8 1.59 -3.33 2.37; C9 1.91 -1.56 1.11; H10 2.99 -1.69 1.30; C11 1.44 -0.19 1.02; H12 2.33 0.91 1.45; O13 3.16 1.91 1.51; Ir(s) -0.35 -0.16 -1.24; Ir(s) -1.83 -1.97 0.05; Ir(s) 0.34 -3.75 0.05; Ir(s) 1.82 -1.94 -1.23; Ir(s) 2.12 0.65 -0.78; Ir(s) 2.43 3.19 0.08; Ir(s) 4.55 1.46 0.08"}}, "run_times": ["a search for a fragment's poses with the learned potential PET-MAD (84 atoms): 543 s on 16 vCPUs (AMD EPYC).", "a search for a step's saddles with the learned potential PET-MAD (85 atoms): 1,379 s on 16 vCPUs (AMD EPYC).", "rev-vdW-DF2 search for a saddle and its ends in our DFT code, with the learned potential PET-MAD choosing the steps, 2 runs (85 atoms): 1,108 to 1,702 s each on 16 vCPUs (Intel Xeon).", "rev-vdW-DF2 relaxation of a slab in our DFT code (72 atoms): 37 s on 16 vCPUs (AMD EPYC).", "rev-vdW-DF2 single point on a slab in our DFT code, with a search for lower electronic states, 3 runs (72 to 85 atoms): 23 to 392 s each on 16 vCPUs (AMD EPYC).", "r²SCAN+rVV10 single point on a slab in our DFT code, with a search for lower electronic states, 2 runs (72 to 85 atoms): 120 to 193 s each on 16 vCPUs (AMD EPYC).", "optB88-vdW single point on a slab in our DFT code, with a search for lower electronic states, 2 runs (72 to 85 atoms): 48 to 90 s each on 16 vCPUs (AMD EPYC, Intel Xeon).", "RPBE single point on a slab in our DFT code, with a search for lower electronic states, 2 runs (72 to 85 atoms): 37 to 71 s each on 16 vCPUs (AMD EPYC).", "searches for saddles and their ends with a learned potential, and not DFT (85 atoms): 27 s on one shared H100.", "rev-vdW-DF2 force constants of an adsorbate by finite differences in our DFT code, 3 runs (85 atoms): 533 to 674 s each on 16 vCPUs (AMD EPYC)."]}